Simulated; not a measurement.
{"series": "B as an interstitial at the grain boundaries of CoSi2 (fluorite)", "what_changes": "the boundary", "about": "These values are gathered from the members' own records, and the series may have further members that aren't given here. A pair of members is compared in the methods that have both. The methods disagree on it if two put it in opposite orders, each by more than any stated margin, and it's otherwise too close to tell if one is within that margin. Signs are counted likewise. A percentage is null where the mean size is within the margin. Agreement between methods doesn't show that they're right.", "quantities": [{"quantity": "segregation energy, in eV: the guest's lowest form at the boundary less its lowest in the bulk, so negative where it's bound", "methods_and_checks": ["r²SCAN relaxations, from a learned potential's search, with the other methods as single points on those structures, scaled to their own lattices. They're at 0 K, with one guest in a small periodic cell. A guest is kept to its named sort of site, in the bulk too, though it may prefer another. In our tests on 6 cases in conducting compounds, twice the area moved the lowest segregation energy by 0.03 eV on average (3% of the mean size, and at most 0.05 eV), and the change in the work of separation by 0.02 eV on average (2% of the mean size, and at most 0.03 eV). Harder searches on other potentials found a form over 0.05 eV lower, in the bulk or at the boundary, in 1 of 20 random cases, and on the faces in 1 of 20. The wider cells were of NiAl, RuAl and TiN, the searches were in those, ZrN and TaN, and neither had a silicide or an antisite. An added guest in a conducting compound has many forms. Too few measurements could be compared to pass or fail our segregation energies in conducting compounds. Against the only one, a loosely measured free energy in NiAl, r²SCAN bound the guest too strongly, by 438% of the measured size."], "members": [{"member": "Σ3 (112)[1-10] symmetric tilt boundary", "note": "In a form that counts in the perfect crystal, the pushed Co atom lies 4.7 Å from the guest. So they're nearly two separate defects, which in our tests of CoSi2 gained nothing by parting further. In a form that counts at the boundary, the pushed Co atom lies 4.7 Å from the guest. So they're nearly two separate defects, which may gain more by parting further than was allowed.", "r²SCAN": -0.21, "PBEsol": -0.29, "RPBE": -0.21}, {"member": "Σ9 (221)[1-10] symmetric tilt boundary", "note": "In a form that counts in the perfect crystal, the pushed Co atom lies 4.7 Å from the guest. So they're nearly two separate defects, which in our tests of CoSi2 gained nothing by parting further. In a form that counts at the boundary, the pushed Co atom lies 4.6 Å from the guest. So they're nearly two separate defects, which may gain more by parting further than was allowed.", "r²SCAN": -0.01, "PBEsol": -0.01, "RPBE": -0.07}, {"member": "Σ11 (113)[1-10] symmetric tilt boundary", "note": "In a form that counts in the perfect crystal, the pushed Co atom lies 4.7 Å from the guest. So they're nearly two separate defects, which in our tests of CoSi2 gained nothing by parting further. ", "r²SCAN": -0.01, "PBEsol": 0.0, "RPBE": -0.18}, {"member": "Σ5 (310)[001] symmetric tilt boundary", "note": "In a form that counts in the perfect crystal, the pushed Co atom lies 4.7 Å from the guest. So they're nearly two separate defects, which in our tests of CoSi2 gained nothing by parting further.", "r²SCAN": -1.08, "PBEsol": -0.88, "RPBE": -1.03}], "agreement": {"margin": 0.05, "all methods": {"on_each_member's_sign": {"agree": 2, "disagree": 0, "too_close_to_tell": 2}, "on_each_pair's_order": {"agree": 4, "disagree": 0, "too_close_to_tell": 2}}, "PBEsol against r²SCAN": {"on_each_member's_sign": {"agree": 2, "disagree": 0, "too_close_to_tell": 2}, "on_each_pair's_order": {"agree": 5, "disagree": 0, "too_close_to_tell": 1}, "mean_difference": 0.0325, "mean_absolute_difference_as_percent_of_the_mean_size": 22.1, "mean_absolute_difference_in_changes_between_members_as_percent_of_their_mean_size": 24.9}, "RPBE against r²SCAN": {"on_each_member's_sign": {"agree": 2, "disagree": 0, "too_close_to_tell": 2}, "on_each_pair's_order": {"agree": 4, "disagree": 0, "too_close_to_tell": 2}, "mean_difference": -0.045, "mean_absolute_difference_as_percent_of_the_mean_size": 21.4, "mean_absolute_difference_in_changes_between_members_as_percent_of_their_mean_size": 21.1}}}, {"quantity": "change in the ideal work of separation, in eV for each guest, when the boundary is parted into two free faces, with the guest in its lowest form on or just under either face", "methods_and_checks": ["r²SCAN relaxations, from a learned potential's search, with the other methods as single points on those structures, scaled to their own lattices. They're at 0 K, with one guest in a small periodic cell. A guest is kept to its named sort of site, in the bulk too, though it may prefer another. In our tests on 6 cases in conducting compounds, twice the area moved the lowest segregation energy by 0.03 eV on average (3% of the mean size, and at most 0.05 eV), and the change in the work of separation by 0.02 eV on average (2% of the mean size, and at most 0.03 eV). Harder searches on other potentials found a form over 0.05 eV lower, in the bulk or at the boundary, in 1 of 20 random cases, and on the faces in 1 of 20. The wider cells were of NiAl, RuAl and TiN, the searches were in those, ZrN and TaN, and neither had a silicide or an antisite. An added guest in a conducting compound has many forms. Too few measurements could be compared to pass or fail our changes to cohesion in conducting compounds. r²SCAN had the right sign for 0 of 2 guests that mechanical tests find to strengthen NiAl's boundaries, or for 2 of 2 with the guest left where the cut finds it. No other compound was checked."], "members": [{"member": "Σ3 (112)[1-10] symmetric tilt boundary", "note": "In a form that counts in the perfect crystal, the pushed Co atom lies 4.7 Å from the guest. So they're nearly two separate defects, which in our tests of CoSi2 gained nothing by parting further. In a form that counts at the boundary, the pushed Co atom lies 4.7 Å from the guest. So they're nearly two separate defects, which may gain more by parting further than was allowed. Relaxed again without the guest, the host of the form that the cut leaves ends in another form, 0.89 eV below the clean parted cell in r²SCAN. The guest's energies there count from that host. If it takes that form only once the guest has gone, they're too high by as much. In r²SCAN, on the faces, the cell without the guest is magnetic, which may be an artefact. So its faces are metastable, and the value of a guest that disturbs them is unsure by up to about 0.9 eV.", "r²SCAN": -1.1, "PBEsol": -1.06, "RPBE": -1.02}, {"member": "Σ9 (221)[1-10] symmetric tilt boundary", "note": "In a form that counts in the perfect crystal, the pushed Co atom lies 4.7 Å from the guest. So they're nearly two separate defects, which in our tests of CoSi2 gained nothing by parting further. In a form that counts at the boundary, the pushed Co atom lies 4.6 Å from the guest. So they're nearly two separate defects, which may gain more by parting further than was allowed. In a form that counts on the faces, the pushed Co atom lies 4.5 Å from the guest. So they're nearly two separate defects, which may gain more by parting further than was allowed. In a form that counts on the faces, the pushed Co atom lies 4.7 Å from the guest. So they're nearly two separate defects, which may gain more by parting further than was allowed.", "r²SCAN": -0.95, "PBEsol": -0.88, "RPBE": -0.81}, {"member": "Σ11 (113)[1-10] symmetric tilt boundary", "note": "In a form that counts in the perfect crystal, the pushed Co atom lies 4.7 Å from the guest. So they're nearly two separate defects, which in our tests of CoSi2 gained nothing by parting further. In a form that counts on the faces, the pushed Co atom lies 4.2 Å from the guest. So they're nearly two separate defects, which may gain more by parting further than was allowed. A form that counts on the faces moves three or more of the host's atoms by over 0.6 Å in this narrow cell, so its energy may depend on the coverage. In r²SCAN, on the faces, the cell without the guest is magnetic, which may be an artefact. So its faces are metastable, and the value of a guest that disturbs them is unsure by up to about 0.6 eV. In the form that the cut leaves, the pushed Co atom's empty site is on the other face, and not the one that is described, and the value includes that atom's crossing.", "r²SCAN": -1.06, "PBEsol": -1.0, "RPBE": -0.84}, {"member": "Σ5 (310)[001] symmetric tilt boundary", "note": "In a form that counts in the perfect crystal, the pushed Co atom lies 4.7 Å from the guest. So they're nearly two separate defects, which in our tests of CoSi2 gained nothing by parting further. A form that counts on the faces moves three or more of the host's atoms by over 0.6 Å in this narrow cell, so its energy may depend on the coverage. In r²SCAN and RPBE, on the faces, the cell without the guest is magnetic, which may be an artefact. So its faces are metastable, and the value of a guest that disturbs them is unsure by up to about 0.6 eV. ", "r²SCAN": -0.01, "PBEsol": -0.04, "RPBE": -0.14}], "agreement": {"margin": 0.05, "all methods": {"on_each_member's_sign": {"agree": 3, "disagree": 0, "too_close_to_tell": 1}, "on_each_pair's_order": {"agree": 4, "disagree": 0, "too_close_to_tell": 2}}, "PBEsol against r²SCAN": {"on_each_member's_sign": {"agree": 3, "disagree": 0, "too_close_to_tell": 1}, "on_each_pair's_order": {"agree": 5, "disagree": 0, "too_close_to_tell": 1}, "mean_difference": 0.035, "mean_absolute_difference_as_percent_of_the_mean_size": 6.4, "mean_absolute_difference_in_changes_between_members_as_percent_of_their_mean_size": 9.5}, "RPBE against r²SCAN": {"on_each_member's_sign": {"agree": 3, "disagree": 0, "too_close_to_tell": 1}, "on_each_pair's_order": {"agree": 4, "disagree": 0, "too_close_to_tell": 2}, "mean_difference": 0.0775, "mean_absolute_difference_as_percent_of_the_mean_size": 18.3, "mean_absolute_difference_in_changes_between_members_as_percent_of_their_mean_size": 32.8}}}]}